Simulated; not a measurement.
{"formula": "CsK3ZnSb2", "space_group": "P6_3/mmc", "property": "relaxed structure and formation energy", "method": {"name": "r²SCAN+rVV10", "program": "dft"}, "notes": ["A learned potential took the relaxation's first steps, and DFT finished it. No distortion of lower symmetry was looked for, except any that an order of spins or orbitals brings, so the crystal may be unstable against one.", "The values with spin–orbit coupling rest on a further run, with no atom moved. All the others leave it out.", "The hull is built from a list of measured and predicted phases of these elements, in the same method. Most of those were relaxed by a learned potential and then loosely by DFT, which in a few left the potential's cell as it was.", "A label such as K1 counts that element's sites, in the structure's order.", "The formation energy is relative to bcc Cs, bcc K, hcp Zn and rhombohedral Sb.", "Our list of phases has no other structure of this formula, so none was compared.", "The gap in r²SCAN+rVV10 is typically 20 to 30% too narrow, by our tests."], "structure": {"cell": {"a": 6.124, "c": 17.377}, "sites": [["Cs", "2b", 0, 0, 0.25], ["K", "2a", 0, 0, 0], ["K", "4f", "1/3", "2/3", 0.5953], ["Zn", "2c", "1/3", "2/3", 0.25], ["Sb", "4f", "1/3", "2/3", 0.1076]], "relaxed_in": "r²SCAN+rVV10", "before_relaxation": {"source": "a calculated one, made by putting other elements into a structure from the Materials Project or the Crystallography Open Database and relaxing it with the learned potential PET-OMat", "space_group": "P6_3/mmc", "cell": {"a": 6.234, "c": 17.746}, "sites": [["Cs", "2b", 0, 0, 0.25], ["K", "2a", 0, 0, 0], ["K", "4f", "1/3", "2/3", 0.5956], ["Zn", "2c", "1/3", "2/3", 0.25], ["Sb", "4f", "1/3", "2/3", 0.1084]]}}, "values": {"formation_energy_eV_per_atom": -0.567, "energy_above_hull_meV_per_atom": 3, "cohesive_energy_eV_per_atom": 2.11, "band_gap_eV": 1.47, "gap_is_direct": false, "least_direct_gap_eV": 1.52, "density_g_per_cm3": 3.29, "volume_Å3_per_atom": 40.32, "magnetic_order": "none", "formation_energy_with_spin_orbit_eV_per_atom": -0.568, "band_gap_with_spin_orbit_eV": 1.38, "least_direct_gap_with_spin_orbit_eV": 1.38, "dimensions_of_bonding": 3, "is_polar": false, "nearest_neighbours_Å": {"Zn–Sb": 2.48, "K–Sb": 3.52, "Cs–Zn": 3.54, "K–K": 3.9}, "neighbours": {"Cs": "3 Zn at 3.54 Å, 6 Sb at 4.32 Å and 8 K (2 at 4.34 and 6 at 4.44 Å)", "K1": "6 K at 3.90 Å, 6 Sb at 4.00 Å and 2 Cs at 4.34 Å", "K2": "4 Sb (1 at 3.52 and 3 at 3.54 Å), 3 K at 3.90 Å, 3 Cs at 4.44 Å and 3 Zn at 4.44 Å", "Zn": "2 Sb at 2.48 Å (180° apart) and 3 Cs at 3.54 Å", "Sb": "1 Zn at 2.48 Å and 7 K (1 at 3.52, 3 at 3.54 and 3 at 4.00 Å)"}, "lowest_mixture_of_other_formulas": [{"formula": "Cs3K5Zn2Sb4", "space_group": "P-3m1", "share_of_atoms": 0.667, "formation_energy_eV_per_atom": -0.581, "structure_is_from": "our own calculations"}, {"formula": "K4ZnSb2", "space_group": "C222_1", "share_of_atoms": 0.333, "formation_energy_eV_per_atom": -0.547, "structure_is_by_analogy": true}], "energy_above_that_mixture_meV_per_atom": 3}, "notes_on_the_results": {"notes": ["No moments survive from a start with parallel spins.", "The band gap is indirect, from K to Γ. The least direct gap lies at Γ."], "on_the_method": {"known_error": "On compounds with a large volume per atom in our tests, it missed measured formation enthalpies by 0.06 eV per atom and volumes by 1.7% on average. Its competing phases and elements may have used any of our builds. Put on one zero, their energies agreed within 0.13 meV per atom in nine of ten, but about one magnetic run in fifty ended in another state."}}, "run_times": {"relaxation_and_ground_state": ["The learned potential PET-MAD, first guess at the structure, which DFT may not use (14 atoms): 12 s on 4 vCPUs (AMD EPYC).", "r²SCAN+rVV10 single point, 2 runs (14 atoms, 32 k-points): 10 s and 20 s (spin-polarised) on 4 vCPUs (AMD EPYC).", "r²SCAN+rVV10 relaxation, 2 runs (14 atoms): 8 s (108 k-points, 2 steps) and 11 s (32 k-points, 6 steps) on 16 vCPUs (AMD EPYC).", "r²SCAN+rVV10 single point with band energies (14 atoms, 32 k-points, bands at 41 k-points): 14 s on 16 vCPUs (AMD EPYC).", "r²SCAN+rVV10 single point with band energies (14 atoms, 32 k-points, bands at 12 k-points): 16 s on 4 vCPUs (AMD EPYC).", "r²SCAN+rVV10+SOC single point with band energies (14 atoms, 32 k-points, bands at 9 k-points): 14 s on 16 vCPUs (AMD EPYC).", "Together these used 16 vCPU-minutes."]}}